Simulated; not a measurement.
{"formula": "In4Sn3O12", "space_group": "P1", "property": "large polarons", "method": {"name": "r²SCAN, by Fröhlich's model and Feynman's solution of it, from the band masses, the Born charges and the vibrations at Γ", "program": "dft", "known_error": "In our tests on six simple semiconductors and halides, the electrons' coupling lay within 20% of the value that follows from measurements in five (listed by Devreese, arXiv:cond-mat/0004497) and was half of it in CuCl (whose measured phonon we took from memory), and holes, edges of d or f bands and compounds of Pb, Bi or Po weren't tested."}, "notes": ["Spin–orbit coupling is left out. Where an edge is made of the levels of In or Sn, other than s levels, it can change that carrier's mass severalfold, and the other values change with the mass.", "Masses are in electron masses, at the polar phonons' energy from each band edge, and α is the Fröhlich coupling. The model leaves out short-range forces, which can trap a carrier whatever its α.", "Here k is in the reciprocal vectors of the cell that is given.", "The remaining notes are on the crystal's structure and ground state.", "The gap of an oxide of Zn, Cd, In or tetravalent Sn in r²SCAN is often half the real one."], "caution": "Some of these results are doubtful; see the notes after them.", "values": {"electron_frohlich_coupling": 1.22, "electron_polaron_binding_meV": 69, "electron_polaron_mass_m_e": 0.25, "hole_frohlich_coupling": null, "hole_polaron_binding_meV": null, "hole_polaron_mass_m_e": null, "mean_longitudinal_polar_phonon_meV": 56}, "structure": {"cell": {"a": 6.184, "b": 6.242, "c": 6.273, "alpha": 99.47, "beta": 99.46, "gamma": 99.46}, "sites": [["In", "1a", 0, 0, 0], ["In", "1a", 0.0924, 0.5525, 0.2547], ["In", "1a", 0.5343, 0.2897, 0.18], ["In", "1a", 0.7058, 0.8153, 0.4666], ["Sn", "1a", 0.2558, 0.0831, 0.5444], ["Sn", "1a", 0.3968, 0.6902, 0.8627], ["Sn", "1a", 0.7922, 0.3746, 0.7243], ["O", "1a", 0.0781, 0.5859, 0.9063], ["O", "1a", 0.2159, 0.2647, 0.294], ["O", "1a", 0.3022, 0.7595, 0.5544], ["O", "1a", 0.3403, 0.0032, 0.9568], ["O", "1a", 0.4521, 0.373, 0.7511], ["O", "1a", 0.478, 0.6252, 0.1739], ["O", "1a", 0.574, 0.105, 0.4609], ["O", "1a", 0.7147, 0.7684, 0.8058], ["O", "1a", 0.8106, 0.2736, 0.0248], ["O", "1a", 0.8144, 0.4975, 0.4479], ["O", "1a", 0.9856, 0.1179, 0.6822], ["O", "1a", 0.9841, 0.8667, 0.2874]], "relaxed_in": "r²SCAN", "starting_structure": "a calculated one from the Materials Project"}, "ground_state": {"method": "r²SCAN", "program": "dft", "energy_above_hull_meV_per_atom": 40, "magnetic_order": "none"}, "notes_on_the_results": {"notes": ["ε∞ is 4.42 and ε₀ is 17.7, and 1/ε∞ − 1/ε₀, as a mean over directions, is 0.170. The longitudinal polar modes that screen most lie between 24 and 85 meV. One mean stands for them only roughly.", "Electrons, at Γ: the conductivity mass is 0.20, and α uses ⟨√m⟩² = 0.20. Summed over the polar modes, α is 1.22, and with a mean phonon of 56 meV the length √(ħ/2mω) is 18.6 Å. The polaron is bound by 69.0 meV, and its mass is 0.25.", "Holes, at the zone-boundary point k = (0.5, 0, −0.5): the conductivity mass is 6.2, and α uses ⟨√m⟩² = 7.6. Summed over the polar modes, α is 7.61, and with a mean phonon of 55 meV the length √(ħ/2mω) is 3.0 Å. The polaron is bound by 502 meV, and its mass is 310. With the band's anisotropy, the coupling is taken to add to the polaron's mass as α = 8.67 would in a round band. By direction and band, the masses run from about 3.5 to 23 or more, so one mass stands for them only roughly. The polaron's binding and mass are unsure, since so strongly coupled a carrier may well trap itself and hop, which a large polaron's model doesn't describe. None of these numbers for the holes counts as a value, since in r²SCAN another valley at the zone-boundary point k = (0.5, −0.5, 0), or a flat stretch of the band, lies within 0.05 eV of their edge, and the model leaves that out."]}, "run_times": {"this_property": ["r²SCAN DFPT Γ-point phonons, permittivity and Born charges with their ground state (19 atoms, 75 k-points, further k-points of its own for the field's response): 5.1 min on 16 vCPUs (AMD EPYC).", "r²SCAN single point with band energies, 5 runs (19 atoms, 48 k-points): from 10 s (bands at 44 k-points) to 29 s (bands at 189 k-points) on 16 vCPUs (AMD EPYC), summing to 95 s.", "Together these used 1.8 vCPU-hours."]}}